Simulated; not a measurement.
{"formula": "CdPaI2F6", "space_group": "Cmmm", "property": "optical response and colour of a metal", "method": {"name": "r²SCAN+rVV10", "program": "dft", "known_error": "In our tests on 21 metals, its reflectance near 633 nm missed the measured one by 4 percentage points in the median, but by 19 to 28 in copper, TiN and AuAl₂, and in an earlier test by 38 in VN."}, "notes": ["The spectrum is that of independent particles, without local fields or spin–orbit coupling. The free electrons' damping isn't calculated, but taken as 0.1 eV. The transitions between bands are smeared by 0.1 eV, and their lifetimes, which would smooth peaks and dips, are left out.", "The lowest plasmon is taken as the first energy at which ε₁ rises through zero with an ε₂ under 2, or under 5 if that zero is sharp. The strongest peak of energy loss can lie far higher.", "The remaining notes are on the crystal's structure and ground state.", "Few compounds of Pa have been made, so a missing competing phase is likelier than usual."], "caution": "The crystal's structure or ground state is in some doubt; see the notes after the results.", "structure": {"cell": {"a": 6.339, "b": 11.086, "c": 6.511}, "sites": [["Cd", "2a", 0, 0, 0], ["Pa", "2c", 0.5, 0, 0.5], ["I", "4i", 0, 0.2483, 0], ["F", "4j", 0, 0.3165, 0.5], ["F", "8o", 0.2606, 0, 0.2665]], "relaxed_in": "r²SCAN+rVV10", "starting_structure": "a calculated one from the Alexandria database"}, "values": {"unscreened_plasma_energy_of_free_electrons_eV": 3.14, "least_unscreened_plasma_energy_over_polarisations_eV": 0.0, "polarisation_of_plasmon_and_onset": "along a", "lowest_plasmon_eV": 3.15, "interband_onset_eV": 6.02, "width_of_clear_window_above_plasmon_eV": 2.87, "reflectance_percent": {"450 nm": 33, "550 nm": 36, "633 nm": 37, "650 nm": 37}, "permittivity_at_633_nm": {"ε1": 0.56, "ε2": 0.25}, "interband_ε2": {"0.5 eV": 0.19, "0.75 eV": 0.05, "1 eV": 0.05, "1.25 eV": 0.03, "1.5 eV": 0.03, "2 eV": 0.1, "3 eV": 0.14, "5 eV": 1.2}, "colour_CIELAB": {"L*": 67, "a*": -2, "b*": 5, "C*": 5}, "sunlight_absorbed_by_an_opaque_piece_percent": 65, "daylight_through_a_10_nm_film_percent": 86, "width_of_hyperbolic_range_eV": 2.75, "absorption_of_a_small_sphere_in_water_um2_per_um3": {"400 to 700 nm": 30, "700 to 1350 nm": 1.1}, "mean_interband_ε2_from_800_to_2500_nm": 0.05}, "ground_state": {"method": "r²SCAN+rVV10", "program": "dft", "energy_above_hull_meV_per_atom": 82, "magnetic_order": "none"}, "notes_on_the_results": {"notes": ["A reflectance is a flat surface's at normal incidence, and the colour is that of its mirror reflection in daylight. They and ε are means over polarisations. The film is free-standing, and the sunlight is AM1.5G. The sphere is far smaller than the wavelength, and a value for a range is a mean over photon energy.", "The crystal is so anisotropic that the film is calculated from the whole tensor of ε, and not from its mean. The film's value is the daylight that passes through flat grains which are much wider than the wavelength, averaged over all their orientations, for unpolarised light that falls face on. A single crystal 10 nm thick would pass 61 to 97%, depending on its orientation. A film whose grains are far smaller than its thickness would pass 80%, by Bruggeman's effective medium. We haven't tested either model of the grains against a measured film, and grains of a size between them can give a value outside both.", "The free electrons' plasma energy is 3.14 eV (5.4 along a, 0.1 along b and 0.0 along c). The plasmon is given for light polarised along a, where the crystal conducts best. With the transitions between bands, the lowest plasmon lies at 3.15 eV, where that polarisation's ε₁ rises through zero and ε₂, with the free electrons' part, is 0.25. By axis, the lowest plasmons are: 3.15 eV along a, 6.55 eV along b and none under 8 eV along c.", "Up to 8 eV, the mean ε₂ of the transitions between bands has local peaks of 0.72 at 4.2 eV, 1.2 at 5.0 eV, 3.8 at 6.0 eV and 4.0 at 7.6 eV. For light polarised along a, the ε₂ of the transitions between bands first reaches 1 at 6.02 eV. It stays under 1 from the plasmon up to 6.02 eV, which is a clear window of 2.87 eV.", "At 633 nm, by axis, ε is −4.9 + 0.46i along a, 3.7 + 0.15i along b and 2.9 + 0.13i along c. Depending on the polarisation, it reflects 93% along a, 10% along b and 7% along c, a contrast of 87 points by the unrounded values.", "Between 0.5 and 5 eV, a small sphere of it in water absorbs with its most prominent peak at 2.17 eV, where its cross-section for each volume is 212 μm² per μm³ and ε is −3.5 + 0.36i for the polarisation that absorbs most. The sphere's plasmon needs ε₁ near −3.5 and a small ε₂.", "From 0.3 eV, the lowest energy that is looked at, to 3.05 eV the crystal is hyperbolic: ε₁ is negative for one polarisation and positive for another, and in both larger in size than ε₂. The loss matters least at 1.60 eV, where ε is −8.8 + 0.77i along a, 3.8 + 0.03i along b and 3.1 + 0.19i along c. Its upper end is set by the negative ε₁, and just beyond it ε is −0.20 + 0.23i along a.", "Correlation, which makes the electrons of a narrow f band heavier, is left out, so the real plasma energies are probably lower. Its free electrons move almost only along one direction. Such a metal often opens a gap by a Peierls distortion, which needs a larger cell or less symmetry than the relaxation allows. r²SCAN+rVV10 misplaces the f levels of Pa, so the transitions from or to them are unreliable.", "The remaining notes are on the crystal's structure and ground state.", "In our runs, under 1% of the halogen-rich crystals that began from a measured structure were metals without moments. So the real crystal may distort, split its valences or take moments, and have a gap, though HSE06 seldom opened one in such a metal's own structure."]}, "run_times": {"this_property": ["r²SCAN+rVV10 single point with independent-particle optics (10 atoms, 300 k-points, 132 bands, k·p interpolation between the k-points): 60 s on 4 vCPUs (AMD EPYC)."]}}